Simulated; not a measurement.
{"formula": "Cs4AuSe", "space_group": "I4_1/amd", "property": "relaxed structure and formation energy", "method": {"name": "r²SCAN", "program": "our DFT code", "known_error": "On alloys and other crystals with few anions or none in our tests, it missed measured formation enthalpies by 0.05 eV per atom and volumes by 1.5% on average. Its competing phases and elements may have used any of our builds. Put on one zero, their energies agreed within 0.13 meV per atom in nine of ten, but about one magnetic run in fifty ended in another state."}, "notes": ["A learned potential took the relaxation's first steps, and DFT finished it. No distortion of lower symmetry was looked for, except any that an order of spins or orbitals brings, so the crystal may be unstable against one.", "The values with spin–orbit coupling rest on a further run, with no atom moved. All the others leave it out. In our tests on six compounds, our DFT code and VASP differed by 0.01 eV per atom on average in the coupling's effect on the formation energy.", "The hull is built from a list of measured and predicted phases of these elements, in the same method. Most of those were relaxed by a learned potential and then loosely by DFT, which in a few left the potential's cell as it was.", "In our tests the cohesive energies of 22 transition metals missed by 0.4 eV per atom on average, and a compound carries its elements' errors in proportion.", "The states at the Fermi level are averaged over about 0.1 eV.", "The formation energy is relative to bcc Cs, fcc Au and trigonal Se.", "Our list of phases has no other structure of this formula, so none was compared."], "structure": {"origin_choice": 2, "cell": {"a": 8.587, "c": 16.956}, "sites": [["Cs", "16f", 0.2616, 0, 0], ["Au", "4a", 0, 0.75, 0.125], ["Se", "4b", 0, 0.25, 0.375]], "relaxed_in": "r²SCAN", "before_relaxation": {"source": "a calculated one from the Alexandria database", "space_group": "I4_1/amd", "origin_choice": 2, "cell": {"a": 8.691, "c": 17.152}, "sites": [["Cs", "16f", 0.2628, 0, 0], ["Au", "4a", 0, 0.75, 0.125], ["Se", "4b", 0, 0.25, 0.375]]}}, "values": {"formation_energy_eV_per_atom": -0.732, "energy_above_hull_meV_per_atom": 36, "cohesive_energy_eV_per_atom": 2.18, "band_gap_eV": 0.0, "states_at_fermi_level_per_eV_per_atom": 0.48, "unenhanced_sommerfeld_coefficient_mJ_per_K2_per_mol_of_atoms": 1.14, "density_g_per_cm3": 4.29, "volume_Å3_per_atom": 52.1, "magnetic_order": "none", "formation_energy_with_spin_orbit_eV_per_atom": -0.719, "band_gap_with_spin_orbit_eV": 0.0, "states_at_fermi_level_with_spin_orbit_per_eV_per_atom": 0.47, "dimensions_of_bonding": 3, "is_polar": false, "nearest_neighbours_Å": {"Cs–Se": 3.65, "Cs–Au": 3.76}, "neighbours": {"Cs": "2 Se at 3.65 Å and 2 Au at 3.76 Å", "Au": "8 Cs at 3.76 Å [cube]", "Se": "8 Cs at 3.65 Å [SeCs₈ cube]"}, "lowest_mixture_of_other_formulas": [{"formula": "Cs2Se", "space_group": "Fm-3m", "share_of_atoms": 0.5, "formation_energy_eV_per_atom": -1.285, "structure_is_from": "the Materials Project"}, {"formula": "Cs5Au4", "space_group": "Pnma", "share_of_atoms": 0.375, "formation_energy_eV_per_atom": -0.335, "structure_is_by_analogy": true}, {"formula": "Cs", "share_of_atoms": 0.125}], "energy_above_that_mixture_meV_per_atom": 36}, "notes_on_the_results": {"notes": ["The relaxed crystal is itself among the listed phases, one from Alexandria.", "No moments survive from a start with parallel spins. The first, coarse run had moments, which died in the relaxation."]}, "run_times": {"relaxation_and_ground_state": ["The learned potential PET-MAD, first guess at the structure, which DFT may not use (12 atoms): 9 s on 4 vCPUs (AMD EPYC).", "Our DFT code, r²SCAN single point, 3 runs (12 atoms): from 14 s (16 k-points, spin-polarised) to 24 s (75 k-points, spin-polarised, light settings) on 4 vCPUs (Intel Xeon), summing to 52 s.", "Our DFT code, r²SCAN relaxation, 2 runs (12 atoms): 13 s (147 k-points, 2 steps) and 42 s (75 k-points, spin-polarised, 5 steps) on 16 vCPUs (Intel Xeon).", "Our DFT code, r²SCAN single point with band energies (12 atoms, 75 k-points, bands at 61 k-points): 20 s on 16 vCPUs (Intel Xeon).", "Our DFT code, r²SCAN single point with density of states (12 atoms, 32 k-points, 256-point k-mesh for the density of states): 15 s on 16 vCPUs (Intel Xeon).", "Our DFT code, r²SCAN+SOC single point with density of states (12 atoms, 32 k-points, 256-point k-mesh for the density of states): 41 s on 16 vCPUs (Intel Xeon).", "Together these used 39 vCPU-minutes."]}}